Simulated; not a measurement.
{"formula": "CsAg2TaTe4", "space_group": "Ama2", "property": "relaxed structure and formation energy", "method": {"name": "r²SCAN+rVV10", "program": "dft"}, "notes": ["A learned potential took the relaxation's first steps, and DFT finished it. No distortion of lower symmetry was looked for, except any that an order of spins or orbitals brings, so the crystal may be unstable against one.", "The values with spin–orbit coupling rest on a further run, with no atom moved. All the others leave it out.", "The hull is built from a list of measured and predicted phases of these elements, in the same method. Most of those were relaxed by a learned potential and then loosely by DFT, which in a few left the potential's cell as it was.", "In our tests the cohesive energies of 22 transition metals missed by 0.4 eV per atom on average, and a compound carries its elements' errors in proportion.", "A label such as Ag1 counts that element's sites, in the structure's order.", "The formation energy is relative to bcc Cs, fcc Ag, bcc Ta and trigonal Te.", "Our list of phases has no other structure of this formula, so none was compared.", "r²SCAN+rVV10 puts Cu's and Ag's filled d levels too high, so such a compound's gap is typically 0.6 to 1.1 eV too narrow, and can close."], "values": {"formation_energy_eV_per_atom": -0.519, "energy_above_hull_meV_per_atom": 0, "cohesive_energy_eV_per_atom": 3.7, "band_gap_eV": 1.48, "gap_is_direct": false, "least_direct_gap_eV": 1.51, "density_g_per_cm3": 6.09, "volume_Å3_per_atom": 35.47, "magnetic_order": "none", "formation_energy_with_spin_orbit_eV_per_atom": -0.516, "band_gap_with_spin_orbit_eV": 1.38, "least_direct_gap_with_spin_orbit_eV": 1.45, "dimensions_of_bonding": 3, "is_polar": true, "nearest_neighbours_Å": {"Ta–Te": 2.62, "Ag–Te": 2.75, "Cs–Te": 3.78}, "neighbours": {"Cs": "9 Te at 3.78 to 4.29 Å [2 more Te at 4.76 Å]", "Ag1 and Ag2": "4 Te at 2.75 to 2.77 Å and 2 Ta at 3.12 to 3.18 Å [AgTe₄ tetrahedron, angles 100 to 124°]", "Ta": "4 Te (1 at 2.62, 2 at 2.65 and 1 at 2.69 Å) and 4 Ag (2 at 3.12, 1 at 3.17 and 1 at 3.18 Å) [TaTe₄ tetrahedron, angles 105 to 112°]", "Te1": "1 Ta at 2.62 Å, 1 Ag at 2.75 Å (Ta–Te–Ag 73°) and 4 Cs (1 at 3.78, 1 at 3.92 and 2 at 4.29 Å)", "Te2": "1 Ta at 2.69 Å, 3 Ag (1 at 2.75 and 2 at 2.77 Å) and 1 Cs at 3.99 Å", "Te3": "1 Ta at 2.65 Å, 2 Ag at 2.75 and 2.76 Å and 2 Cs at 3.92 and 4.19 Å"}, "lowest_mixture_of_other_formulas": [{"formula": "CsAg5Te3", "space_group": "P4_2/mnm", "share_of_atoms": 0.45, "formation_energy_eV_per_atom": -0.35, "structure_is_from": "the Materials Project"}, {"formula": "CsTaTe3", "space_group": "C222_1", "share_of_atoms": 0.375, "formation_energy_eV_per_atom": -0.757, "structure_is_from": "our own calculations"}, {"formula": "TaTe2", "space_group": "C2/m", "share_of_atoms": 0.113, "formation_energy_eV_per_atom": -0.428, "structure_is_from": "the Materials Project"}, {"formula": "TaTe4", "space_group": "P4/ncc", "share_of_atoms": 0.062, "formation_energy_eV_per_atom": -0.297, "structure_is_from": "the Materials Project"}], "energy_above_that_mixture_meV_per_atom": -11}, "structure": {"cell": {"a": 8.49, "b": 21.048, "c": 6.351}, "sites": [["Cs", "4b", 0.25, 0.1842, 0], ["Ag", "4a", 0, 0, 0.2691], ["Ag", "4b", 0.25, 0.3882, 0.2379], ["Ta", "4b", 0.25, 0.3914, 0.7386], ["Te", "4b", 0.25, 0.2873, 0.5135], ["Te", "4b", 0.25, 0.4947, 0.4899], ["Te", "8c", 0.0078, 0.1152, 0.4735]], "relaxed_in": "r²SCAN+rVV10", "before_relaxation": {"source": "a guess, made by putting other elements into another crystal's structure, and relaxing or resizing it with learned potentials", "space_group": "Ama2", "cell": {"a": 8.666, "b": 21.279, "c": 6.435}, "sites": [["Cs", "4b", 0.25, 0.186, 0], ["Ag", "4a", 0, 0, 0.2757], ["Ag", "4b", 0.25, 0.3896, 0.2398], ["Ta", "4b", 0.25, 0.391, 0.7399], ["Te", "4b", 0.25, 0.2889, 0.5121], ["Te", "4b", 0.25, 0.4939, 0.4997], ["Te", "8c", 0.0025, 0.1158, 0.4729]]}}, "notes_on_the_results": {"notes": ["Through its 4 Te, Ag1 shares edges with 2 Ta, and corners with 6 Ag (Ag–Te–Ag 100 to 114°). Through its 4 Te, Ag2 shares edges with 2 Ta, and corners with 4 Ag (Ag–Te–Ag 104 to 114°). Through its 4 Te, Ta shares edges with 4 Ag. That count leaves out Cs.", "The relaxed crystal is itself among the listed phases, one built by analogy with a form of CsAg₂TaSe₄.", "No moments survive from a start with parallel spins.", "The band gap is indirect, from the zone-boundary point k = (0, 0.5, 0.5) to a point near k = (0.22, 1, 0). The least direct gap lies at the zone-boundary point k = (0, 1, 0). Here k is in the reciprocal axes of the conventional cell."], "on_the_method": {"known_error": "On compounds with a large volume per atom in our tests, it missed measured formation enthalpies by 0.06 eV per atom and volumes by 1.7% on average. Its competing phases and elements may have used any of our builds. Put on one zero, their energies agreed within 0.13 meV per atom in nine of ten, but about one magnetic run in fifty ended in another state."}}, "run_times": {"relaxation_and_ground_state": ["The learned potential PET-MAD, first guess at the structure, which DFT may not use (16 atoms): 16 s on 4 vCPUs (AMD EPYC).", "r²SCAN+rVV10 single point, 2 runs (16 atoms): 27 s (15 k-points) and 96 s (24 k-points, spin-polarised) on 4 vCPUs (Intel Xeon).", "r²SCAN+rVV10 relaxation, 2 runs (16 atoms): 33 s (24 k-points, 8 steps) and 39 s (72 k-points, 2 steps) on 16 vCPUs (Intel Xeon).", "r²SCAN+rVV10 single point with band energies, 2 runs (16 atoms, 24 k-points): 37 s (bands at 50 k-points) and 48 s (bands at 27 k-points) on 16 vCPUs (Intel Xeon).", "r²SCAN+rVV10+SOC single point with band energies (16 atoms, 15 k-points, bands at 11 k-points): 63 s on 16 vCPUs (Intel Xeon).", "Together these used 68 vCPU-minutes."]}}